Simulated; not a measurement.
{"formula": "NbSbO4", "space_group": "Pna2_1", "property": "Seebeck coefficient against doping and temperature", "of": {"carriers": "holes"}, "method": {"name": "Boltzmann equation at a constant relaxation time, on r²SCAN's bands with spin–orbit coupling", "program": "The DFT code and BoltzTraP2 26.3.1", "known_error": "In our only tests with gaps over 1 eV in r²SCAN, on three oxides and TiCoSb, whose gaps reach 2.2 eV, it fell short of all 14 measured coefficients, typically by a third. Our checks add no k-points between the lines that a note describes, so a value can occasionally be off by several times what they show, above all where many bands cross near an edge, as in a supercell."}, "notes": ["Each mass is that of one parabolic band with as many holes and the same conductivity or Seebeck coefficient.", "The values without an axis are for grains of all orientations side by side.", "While one sign of carrier conducts, the coefficient depends on how the relaxation time changes with energy, and not on its length. The second set of values has scattering in proportion to the density of states, which in doped crystals missed measurements by more, nearly always falling short, and sometimes had the wrong sign.", "The highest power factor is sought among the dopings of 10¹⁷ to 10²¹ per cm³ that give the coefficient the carriers' own sign, and leave the Fermi level within 0.5 eV of the gap.", "Doping only moves the Fermi level in the static crystal's bands, which is crude at 10²¹ per cm³. Phonon drag and polarons are left out, and whether the crystal can be so doped or so heated isn't calculated.", "The remaining notes are on the crystal's structure and ground state.", "The gap in r²SCAN is typically 20 to 30% too narrow, by our tests."], "values": {"net_doping_per_cm3": [1e+18, 1e+19, 1e+20, 1e+21], "seebeck_coefficient_microvolt_per_K": {"300 K": [688, 490, 291, 97], "600 K": [746, 547, 348, 150], "900 K": [775, 576, 378, 178]}, "seebeck_coefficient_with_scattering_by_density_of_states_microvolt_per_K": {"300 K": [682, 483, 284, 85], "600 K": [727, 529, 330, 127], "900 K": [751, 553, 354, 152]}, "seebeck_coefficient_by_axis_microvolt_per_K": {"a": {"300 K": [698, 500, 301, 104], "600 K": [756, 558, 359, 160], "900 K": [786, 588, 389, 189]}, "b": {"300 K": [712, 513, 313, 113], "600 K": [765, 566, 367, 165], "900 K": [788, 589, 390, 187]}, "c": {"300 K": [676, 478, 279, null], "600 K": [732, 533, 335, null], "900 K": [761, 563, 364, null]}}, "conductivity_over_relaxation_time_1e18_per_ohm_m_s": {"300 K": [0.0098, 0.098, 1.0, 11], "600 K": [0.01, 0.1, 1.1, 11], "900 K": [0.01, 0.1, 1.0, 9.7]}, "conductivity_over_relaxation_time_by_axis_1e18_per_ohm_m_s": {"a": {"300 K": [0.0087, 0.087, 0.89, 11], "600 K": [0.01, 0.1, 1.0, 11], "900 K": [0.01, 0.1, 1.0, 10]}, "b": {"300 K": [0.0044, 0.044, 0.46, 6.0], "600 K": [0.0056, 0.056, 0.57, 6.3], "900 K": [0.0058, 0.058, 0.58, 5.9]}, "c": {"300 K": [0.016, 0.16, 1.6, null], "600 K": [0.016, 0.16, 1.6, null], "900 K": [0.014, 0.14, 1.4, null]}}, "fermi_level_below_the_valence_band_top_eV": {"300 K": [-0.15, -0.09, -0.03, 0.08], "600 K": [-0.34, -0.22, -0.1, 0.06], "900 K": [-0.54, -0.36, -0.18, 0.03]}, "conductivity_mass_in_electron_masses": {"300 K": [2.9, 2.9, 2.8, 2.6], "600 K": [2.7, 2.7, 2.7, 2.6], "900 K": [2.8, 2.8, 2.8, 2.9]}, "seebeck_mass_in_electron_masses": {"300 K": [4.5, 4.5, 4.4, 3.5], "600 K": [3.5, 3.5, 3.5, 3.1], "900 K": [2.9, 2.9, 2.9, 2.6]}, "highest_power_factor_over_relaxation_time_1e10_W_per_m_K2_s": {"300 K": 12, "600 K": 24, "900 K": 31}, "doping_at_that_power_factor_per_cm3": {"300 K": 5e+20, "600 K": 8e+20, "900 K": 1e+21}, "seebeck_coefficient_at_that_power_factor_microvolt_per_K": {"300 K": 159, "600 K": 170, "900 K": 181}, "gap_of_these_bands_eV": 2.96}, "structure": {"cell": {"a": 5.567, "b": 4.93, "c": 11.915}, "sites": [["Nb", "4a", 0.1066, 0.014, 0], ["Sb", "4a", 0.0405, 0.4521, 0.253], ["O", "4a", 0.0768, 0.7025, 0.4361], ["O", "4a", 0.138, 0.2188, 0.5373], ["O", "4a", 0.1474, 0.8343, 0.8359], ["O", "4a", 0.1729, 0.1667, 0.1462]], "relaxed_in": "r²SCAN", "starting_structure": "a measured one from the Crystallography Open Database"}, "ground_state": {"method": "r²SCAN", "program": "dft", "energy_above_hull_meV_per_atom": 0, "magnetic_order": "none"}, "notes_on_the_results": {"notes": ["The bands have a gap of 2.96 eV, against a gap of 2.99 eV without spin–orbit coupling.", "Within 0.3 eV of their top, the valence bands have maxima at Γ (one valley) and at the zone-boundary point k = (0, 0, 0.5) (one valley, in one spin–orbit branch, 0.12 eV lower). Here k is in the reciprocal axes of the conventional cell. Valleys with a barrier of under 15 meV between them count as one. Where the coupling parts the spins, a valley that is named for a point may lie beside it. Where two bands cross, the interpolation can make the crossing look like a valley.", "The sums count the calculated bands' states within 1.2 eV of the band edges, with BoltzTraP2's limit on the Fermi function's argument (fd._FD_XMAX) set to 60. For the second set, our script finds the mean squared velocity at each energy in bins of 0.005 meV, on up to eight randomly shifted k-meshes.", "BoltzTraP2 interpolated the bands from 630 k-points that symmetry leaves distinct, and misses further points near the edges by about 1 meV. The crystal's lattice planes lie up to 11.9 Å apart, so each k-point near a band edge was put on a line of 16 across the zone, at right angles to those planes. As a check, the sums were repeated with lines of half as many, and with a Fourier series that is smoother from one line to the next, each time with other random shifts. That changes the given tables of Seebeck coefficients and conductivities by 5% or less, with a coefficient's size taken as at least 86 μV/K and at most 500. Any that it changes by over 5%, or doesn't give, is null, as is an axis's coefficient wherever its conductivity is. So is any mass or power factor that rests on one, or itself changes by over 10%, or whose best doping isn't settled."]}, "run_times": {"this_property": ["r²SCAN+SOC single point with band energies, 2 runs (24 atoms, 24 k-points): 41 s (bands at 33 k-points) and 2.0 min (bands at 155 k-points) on 16 vCPUs (AMD EPYC).", "r²SCAN+SOC single point with band energies, 3 runs (24 atoms, 24 k-points): from 2.9 min (bands at 162 k-points) to 4.8 min (bands at 163 k-points) on 16 vCPUs (Intel Xeon), summing to 12 min.", "BoltzTraP2, band interpolation and Boltzmann transport, 3 runs (24 atoms, 34 bands): from 18 s (350 irreducible k-points) to 31 s (630 irreducible k-points) on 4 vCPUs (AMD EPYC), summing to 76 s.", "BoltzTraP2, band interpolation and search for valleys (24 atoms, 34 bands, 148 irreducible k-points): 3 s on 4 vCPUs (AMD EPYC).", "Together these used 4.1 vCPU-hours."]}}